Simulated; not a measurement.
{"formula": "Na3Cr2SbTe6", "space_group": "C2/m", "property": "orbital make-up of the electronic states", "method": {"name": "r²SCAN+rVV10, with Löwdin's projections of the states", "program": "our DFT code", "known_error": "In our tests on 61 crystals, our DFT code and VASP agreed within 0.05 eV on a centre and 1 point on a share nine times in ten, but another choice of orbitals often changes a share by 10 to 60% of itself, and typically moves a centre by 0.1 eV, or by 0.3 for an early metal's d and 0.7 for a metal's p."}, "notes": ["Our DFT code projects the states on free atoms' orbitals, made orthogonal by Löwdin's method, and our own script averages over energy, so counts and shares are approximate.", "A shell's centre is the mean energy of the middle 80% of its filled states, over all its element's atoms, and its marks are the means around their 10% and 90% points. Its count includes its share of the bonds, so a formally empty shell has one too.", "Energies are from the valence-band top, and states are counted down to −17 eV. A shell may have gaps between its marks, so its centre is a mean and needn't be a level. Weight in a distant band can pull a mark far out, and the centre too.", "The shares of the highest filled and the lowest empty state are means over any states that are degenerate with them. Those within 0.3 eV can differ, since a flatter band nearby can outweigh that state.", "The rest of the states lies in shells that aren't named, such as most elements' outer s, or in no orbital, as between the atoms. Most metals' empty p shells aren't projected on, so their neighbours' counts and shares take in part of that weight.", "These states are calculated without spin–orbit coupling, which would split Sb 5p and Te 5p.", "The remaining notes are on the crystal's structure and ground state.", "r²SCAN+rVV10 can choose the wrong magnetic order, or give one to a crystal that really has none."], "caution": "The crystal's structure or ground state is in some doubt; see the notes after the results.", "values": {"filled_shells": {"Cr 3d": {"electrons_per_atom": 4.8, "centre_eV": -2.37, "lower_mark_eV": -3.9, "upper_mark_eV": -1.5}, "Sb 5s": {"electrons_per_atom": 1.9, "centre_eV": -8.77, "lower_mark_eV": -12.5, "upper_mark_eV": -1.1}, "Sb 5p": {"electrons_per_atom": 2.6, "centre_eV": null, "lower_mark_eV": null, "upper_mark_eV": -2.1}, "Te 5s": {"electrons_per_atom": 1.8, "centre_eV": -11.19, "lower_mark_eV": -12.1, "upper_mark_eV": -8.8}, "Te 5p": {"electrons_per_atom": 4.7, "centre_eV": -2.68, "lower_mark_eV": -4.6, "upper_mark_eV": -1.0}}, "shares_within_0.3_eV_of_the_valence_band_top_percent": {"Te 5p": 64, "Cr 3d": 16, "Sb 5s": 11, "Te 5s": 1, "the rest": 7}, "shares_within_0.3_eV_of_the_conduction_band_bottom_percent": {"Cr 3d": 44, "Te 5p": 36, "Te 5s": 5, "Sb 5p": 4, "the rest": 10}, "shares_of_the_highest_filled_state_percent": {"Te 5p": 71, "Sb 5s": 15, "Cr 3d": 9, "the rest": 4}, "shares_of_the_lowest_empty_state_percent": {"Cr 3d": 44, "Te 5p": 34, "Sb 5p": 7, "Te 5s": 2, "the rest": 15}, "other_spins_edge_below_the_valence_band_top_eV": 0.31, "other_spins_edge_above_the_conduction_band_bottom_eV": 1.21, "top_and_bottom_have_opposite_spins": false}, "structure": {"cell": {"a": 7.19, "b": 12.459, "c": 7.779, "beta": 108.06}, "sites": [["Na", "2a", 0, 0, 0], ["Na", "4g", 0, 0.3438, 0], ["Cr", "4h", 0, 0.1675, 0.5], ["Sb", "2d", 0, 0.5, 0.5], ["Te", "4i", 0.2124, 0, 0.7108], ["Te", "8j", 0.2494, 0.1792, 0.2869]], "relaxed_in": "r²SCAN+rVV10", "starting_structure": "a calculated one from the Alexandria database"}, "ground_state": {"method": "r²SCAN+rVV10", "program": "our DFT code", "energy_above_hull_meV_per_atom": 26, "magnetic_order": "ferromagnetic"}, "notes_on_the_results": {"notes": ["Part of Sb 5p lies far down, among the s bands, which pull its lower mark down to −10.2 eV, and can pull its centre too, which comes out at −4.43 eV, so neither is given as a value.", "The remaining notes are on the crystal's structure and ground state.", "Calculated moments can open a gap as narrow as this crystal's in one that is really a metal, as r²SCAN's do in TaSe₂, though a real gap may also be wider."]}, "run_times": {"this_property": ["Our DFT code, r²SCAN+rVV10 single point with density of states (12 atoms, 100 k-points, 800-point k-mesh for the density of states, spin-polarised): 51 s on 16 vCPUs (AMD EPYC)."]}}